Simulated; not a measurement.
{"formula": "YNi2Ga5", "space_group": "Immm", "property": "Bader charges", "method": {"name": "r²SCAN, with Bader's analysis of the density", "program": "our DFT code", "known_error": "In our tests on over 100 crystals, our DFT code's and VASP's mean charges of an element differed by 0.01 e in the median, and by about 0.3 e at most, in perchlorates, where our DFT code's match a calculation with all the electrons."}, "notes": ["A Bader charge is not an oxidation state: in a salt it's usually smaller, and in an alloy it also counts how the atoms share the space.", "Our own script averages the atoms' charges, and gives any maximum of the density on a bond between two like atoms of a non-metal or metalloid to those atoms.", "Electrons between the atoms, as in an electride, count as an atom's unless the density has a maximum there."], "values": {"mean_charges_e": {"Y": 1.73, "Ni": -0.78, "Ga": -0.03}, "mean_basin_volumes_Å3": {"Y": 16.4, "Ni": 15.2, "Ga": 16.2}}, "structure": {"cell": {"a": 3.882, "b": 6.962, "c": 9.447}, "sites": [["Y", "2a", 0, 0, 0], ["Ni", "4j", 0.5, 0, 0.2577], ["Ga", "2d", 0.5, 0, 0.5], ["Ga", "8l", 0, 0.1928, 0.3459]], "relaxed_in": "r²SCAN", "starting_structure": "a calculated one from the Alexandria database"}, "ground_state": {"method": "r²SCAN", "program": "our DFT code", "energy_above_hull_meV_per_atom": 49, "magnetic_order": "none"}, "run_times": {"this_property": ["Our DFT code, r²SCAN single point with Bader charges (8 atoms, 720 k-points): 34 s on 4 vCPUs (AMD EPYC)."]}}